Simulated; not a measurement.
{"formula": "MnTi(BO3)2", "space_group": "R-3", "property": "band gap and magnetic moments under pressure", "method": {"name": "r²SCAN+U (U = 1.7 eV on Mn and 1.4 eV on Ti), from cells of slightly less and more volume with the shape and atoms relaxed, at 0 K", "program": "dft", "known_error": "In our tests of r²SCAN on nine mostly stiff crystals without moments, the gap's dE/d ln V was on average 1.0 eV from the measured one and its dE/dP 7 meV per GPa, though a soft crystal's error per GPa can be many times that, and those tests say nothing of a magnet's slopes."}, "notes": ["The remaining notes are on the crystal's structure and ground state.", "In our tests on oxides of divalent Mn or Ni, the gap in r²SCAN with a U was mostly too narrow, by up to 1.8 eV.", "r²SCAN+U can choose the wrong magnetic order, or give one to a crystal that really has none."], "caution": "The crystal's structure or ground state is in some doubt; see the notes after the results.", "values": {"gap_slope_with_pressure_meV_per_GPa": -33.2, "gap_slope_with_log_volume_eV": 4.92, "least_direct_gap_slope_with_log_volume_eV": 4.71, "log_moment_slope_with_log_volume": 0.09, "hydrostatic_bulk_modulus_GPa": 148}, "structure": {"cell": {"a": 4.715, "c": 14.923}, "sites": [["Mn", "3a", 0, 0, 0], ["Ti", "3b", 0, 0, 0.5], ["B", "6c", 0, 0, 0.2437], ["O", "18f", 0.027, 0.3044, 0.2444]], "relaxed_in": "r²SCAN+U (U = 1.7 eV on Mn and 1.4 eV on Ti)", "starting_structure": "a calculated one from the Open Quantum Materials Database"}, "ground_state": {"method": "r²SCAN+U", "program": "dft", "energy_above_hull_meV_per_atom": 4, "band_gap_eV": 2.35, "magnetic_order": "antiferromagnetic", "kind_of_order_is_decided_in_this_method": false}, "notes_on_the_results": {"notes": ["With 2% less and more volume (steps of 0.02 in ln V), and the shape and atoms relaxed, in the same magnetic order, the pressure changes by +3.11 and −2.82 GPa, which is a bulk modulus of 148 GPa. Each 1% of volume changes a by 0.21% and c by 0.58%.", "The r²SCAN+U gap changes by −99 meV when squeezed and by +98 meV when stretched, so dE/d ln V is 4.92 eV and dE/dP is −33.2 meV per GPa.", "The least direct gap changes by −95 meV when squeezed and by +93 meV when stretched, so its dE/d ln V is 4.71 eV and its dE/dP is −31.8 meV per GPa.", "The integral of the spin density's size, which is 0.49 μB per atom, changes by −0.20% when squeezed and by +0.18% when stretched, so d ln m/d ln V is 0.09.", "The remaining notes are on the crystal's structure and ground state.", "The magnetic order is undecided, since the lowest states are too close to rank with confidence.", "The gap depends on the order: in r²SCAN+U and on the same k-points, another state, with a net moment of 5.0 μB per formula unit, has a gap that is 0.14 eV narrower."]}, "run_times": {"this_property": ["r²SCAN+U relaxation in a fixed cell, 9 runs (20 atoms, 216 k-points, spin-polarised): from 27 s (1 step) to 73 s (4 steps) on 16 vCPUs (AMD EPYC), summing to 8.4 min.", "r²SCAN+U single point with band energies, 3 runs (20 atoms, 216 k-points, bands at 96 k-points, spin-polarised): 25 to 30 s each on 16 vCPUs (AMD EPYC), summing to 85 s.", "Together these used 2.6 vCPU-hours."]}}